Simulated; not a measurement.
{"formula": "Zr2Pd2Cu2InAl", "space_group": "P-4m2", "property": "optical response and colour of a metal", "method": {"name": "r²SCAN", "program": "dft", "known_error": "In our tests on 21 metals, its reflectance near 633 nm missed the measured one by 4 percentage points in the median, but by 19 to 28 in copper, TiN and AuAl₂, and in an earlier test by 38 in VN."}, "notes": ["The spectrum is that of independent particles, without local fields or spin–orbit coupling. The free electrons' damping isn't calculated, but taken as 0.1 eV. The transitions between bands are smeared by 0.1 eV, and their lifetimes, which would smooth peaks and dips, are left out.", "A reflectance is a flat surface's at normal incidence, and the colour is that of its mirror reflection in daylight. They and ε are means over polarisations. The film is free-standing and has that mean ε, and the sunlight is AM1.5G. The sphere is far smaller than the wavelength, and a value for a range is a mean over photon energy. The dip is the lowest clear local minimum from 390 to 750 nm, and its place is only rough.", "r²SCAN puts the filled d bands of Cu too high, so any transitions from them begin too low, in a true metal by some tenths of an eV.", "The lowest plasmon is taken as the first energy at which ε₁ rises through zero with an ε₂ under 2, or under 5 if that zero is sharp. The strongest peak of energy loss can lie far higher. Over 8 eV ε₁ often grazes zero, so the plasmon can be many eV wide, and another zero could have counted. Its energy hasn't been tested against measurement."], "values": {"unscreened_plasma_energy_of_free_electrons_eV": 3.67, "least_unscreened_plasma_energy_over_polarisations_eV": 3.55, "polarisation_of_plasmon_and_onset": "none, as they are those of the mean ε", "lowest_plasmon_eV": 13.79, "interband_onset_eV": null, "reflectance_percent": {"450 nm": 39, "550 nm": 39, "633 nm": 47, "650 nm": 49}, "permittivity_at_633_nm": {"ε1": -0.2, "ε2": 13}, "dip_in_reflectance": {"wavelength_nm": 420, "reflectance_percent": 37}, "interband_ε2": {"0.5 eV": 16, "0.75 eV": 29, "1 eV": 34, "1.25 eV": 29, "1.5 eV": 23, "2 eV": 12, "3 eV": 11, "5 eV": 14}, "plasmonic_quality_−ε1/ε2_at_633_nm": 0.01, "colour_CIELAB": {"L*": 70, "a*": 4, "b*": 2, "C*": 5}, "sunlight_absorbed_by_an_opaque_piece_percent": 49, "daylight_through_a_10_nm_film_percent": 36, "width_of_hyperbolic_range_eV": 0.0, "absorption_of_a_small_sphere_in_water_um2_per_um3": {"400 to 700 nm": 15, "700 to 1350 nm": 5.6}, "mean_interband_ε2_from_800_to_2500_nm": 28}, "structure": {"cell": {"a": 4.525, "c": 6.431}, "sites": [["Zr", "1a", 0, 0, 0], ["Zr", "1c", 0.5, 0.5, 0.5], ["Pd", "2g", 0, 0.5, 0.2667], ["Cu", "2g", 0, 0.5, 0.7348], ["In", "1b", 0.5, 0.5, 0], ["Al", "1d", 0, 0, 0.5]], "relaxed_in": "r²SCAN", "starting_structure": "a calculated one from the Open Quantum Materials Database"}, "ground_state": {"method": "r²SCAN", "program": "dft", "energy_above_hull_meV_per_atom": 10, "magnetic_order": "none"}, "notes_on_the_results": {"notes": ["The free electrons' plasma energy is 3.67 eV (3.7 across c and 3.6 along c). The mean ε₁ first rises through zero at 0.56 eV, but with an ε₂ of 29 that is too damped to count as a plasmon. The lowest zero that is sharp, or has little loss, is the plasmon at 13.79 eV.", "Up to 8 eV, the mean ε₂ of the transitions between bands has local peaks of 34 at 1.0 eV and 16 at 3.7 eV. It is already over 1 at 0.3 eV, the lowest energy that is looked at, so no onset is given. A clear window, in which it stays under 1 just above the plasmon, is looked for only where the plasmon lies under 5 eV.", "At 633 nm, depending on the polarisation, it reflects 47% across c and 49% along c, a contrast of 2 points.", "The absorption of a small sphere of it in water has no strong, clear peak between 0.5 and 5 eV, but rises to 39 μm² per μm³ by 5 eV. The sphere's plasmon needs ε₁ near −3.5 and a small ε₂.", "From 1.34 eV to 1.62 eV, ε₁ is negative for one polarisation and positive for another. But to count as hyperbolic it has to be larger in size than ε₂ in both, and no such range is 0.05 eV wide. Within that stretch it comes nearest at 1.46 eV, where ε is −1.0 + 24i across c and 1.1 + 24i along c."]}, "run_times": {"this_property": ["r²SCAN single point with independent-particle optics (8 atoms, 490 k-points, 245-point k-mesh for the optics, 119 bands, k·p interpolation between the k-points): 83 s on 4 vCPUs (AMD EPYC)."]}}